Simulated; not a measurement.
{"formula": "Ba3Ca2Mg2Au4", "space_group": "P-3m1", "property": "orbital make-up of the electronic states", "method": {"name": "r²SCAN, with Löwdin's projections of the states", "program": "our DFT code", "known_error": "In our tests on 61 crystals, our DFT code and VASP agreed within 0.05 eV on a centre and 1 point on a share nine times in ten, but another choice of orbitals often changes a share by 10 to 60% of itself, and typically moves a centre by 0.1 eV, or by 0.3 for an early metal's d and 0.7 for a metal's p."}, "notes": ["Our DFT code projects the states on free atoms' orbitals, made orthogonal by Löwdin's method, and our own script averages over energy, so counts and shares are approximate.", "A shell's centre is the mean energy of the middle 80% of its filled states, over all its element's atoms, and its marks are the means around their 10% and 90% points. Its count includes its share of the bonds, so a formally empty shell has one too.", "Energies are from the Fermi level, and states are counted down to −12 eV, or −17 for Ba 5p. A shell may have gaps between its marks, so its centre is a mean and needn't be a level. Weight in a distant band can pull a mark far out, and the centre too.", "Densities of states are of both spins, and are converged to about 5%, except beside narrow peaks and in dips. Those at the Fermi level are averaged over about 0.1 eV, so beside a steep edge they take in its tail.", "The empty d shells of Ba and Ca are projected on for the shares, and not for the counts.", "The d shells of Ba and Ca are wide enough to take in part of the neighbours' states, so their weight at the Fermi level can be too high.", "These states are calculated without spin–orbit coupling, which would split Au 5d and Ba 5p."], "caution": "Some of these results are doubtful; see the notes after them.", "values": {"filled_shells": {"Ba 5p": {"electrons_per_atom": 6.0, "centre_eV": -14.25, "lower_mark_eV": -14.4, "upper_mark_eV": -14.2}, "Au 5d": {"electrons_per_atom": 9.9, "centre_eV": -4.84, "lower_mark_eV": -5.1, "upper_mark_eV": -4.5}}, "states_at_the_fermi_level_per_eV_per_atom": 0.54, "mean_states_per_eV_per_atom_in_ranges_from_the_fermi_level": {"−1.5 to 0 eV": 0.45, "−0.3 to 0 eV": 0.53, "0 to 0.3 eV": 0.61, "0 to 1.5 eV": 0.95}, "shares_at_the_fermi_level_percent": {"Ba 5d": 42, "Ca 3d": 10, "Au 5d": 2, "the rest": 46}, "states_at_the_fermi_level_per_eV_per_atom_of_its_element": {"Ba 5d": 0.83, "Ca 3d": 0.29, "Au 5d": 0.031}}, "structure": {"cell": {"a": 4.832, "c": 17.573}, "sites": [["Ba", "1a", 0, 0, 0], ["Ba", "2c", 0, 0, 0.2672], ["Ca", "2d", "1/3", "2/3", 0.4377], ["Mg", "2d", "1/3", "2/3", 0.8644], ["Au", "2d", "1/3", "2/3", 0.1337], ["Au", "2d", "1/3", "2/3", 0.618]], "relaxed_in": "r²SCAN", "starting_structure": "a calculated one from the Alexandria database"}, "ground_state": {"method": "r²SCAN", "program": "our DFT code", "energy_above_hull_meV_per_atom": 91, "magnetic_order": "none"}, "notes_on_the_results": {"notes": ["Within 1.5 eV of the Fermi level the density of states, per eV and atom and averaged over about 0.1 eV, is highest (1.45) at +0.65 eV. It stays above half of that from +0.28 to +1.43 eV. Within 1.5 eV of the Fermi level it is lowest (0.20) at the lower end of that range.", "The rest of the states lies in shells that aren't named, such as most elements' outer s, or in no orbital, as between the atoms. At the Fermi level it is so large that the named shells are a poor description. Most metals' empty p shells aren't projected on, so their neighbours' counts and shares take in part of that weight."]}, "run_times": {"this_property": ["Our DFT code, r²SCAN single point with density of states, 2 runs (11 atoms, 243 k-points, 1,024-point k-mesh for the density of states): 25 s each on 16 vCPUs (AMD EPYC).", "Of these, the runs added for the analysis of the shells (methods run: r²SCAN) used 6.7 vCPU-minutes.", "Of these, the runs added for the analysis of the Fermi level (methods run: r²SCAN) used 6.7 vCPU-minutes.", "A calculation may also rest on runs that weren't added for it."]}}